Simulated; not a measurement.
{"formula": "SrRhGeSi2", "space_group": "I4mm", "property": "optical response and colour of a metal", "method": {"name": "r²SCAN", "program": "dft", "known_error": "In our tests on 21 metals, its reflectance near 633 nm missed the measured one by 4 percentage points in the median, but by 19 to 28 in copper, TiN and AuAl₂, and in an earlier test by 38 in VN."}, "notes": ["The spectrum is that of independent particles, without local fields or spin–orbit coupling. The free electrons' damping isn't calculated, but taken as 0.1 eV. The transitions between bands are smeared by 0.1 eV, and their lifetimes, which would smooth peaks and dips, are left out.", "A reflectance is a flat surface's at normal incidence, and the colour is that of its mirror reflection in daylight. They and ε are means over polarisations. The film is free-standing and has that mean ε, and the sunlight is AM1.5G. The sphere is far smaller than the wavelength, and a value for a range is a mean over photon energy. The dip is the lowest clear local minimum from 390 to 750 nm, and its place is only rough.", "The lowest plasmon is taken as the first energy at which ε₁ rises through zero with an ε₂ under 2, or under 5 if that zero is sharp. The strongest peak of energy loss can lie far higher. Over 8 eV ε₁ often grazes zero, so the plasmon can be many eV wide, and another zero could have counted. Its energy hasn't been tested against measurement."], "values": {"unscreened_plasma_energy_of_free_electrons_eV": 4.15, "least_unscreened_plasma_energy_over_polarisations_eV": 4.04, "polarisation_of_plasmon_and_onset": "none, as they are those of the mean ε", "lowest_plasmon_eV": 15.85, "interband_onset_eV": null, "reflectance_percent": {"450 nm": 44, "550 nm": 51, "633 nm": 62, "650 nm": 63}, "permittivity_at_633_nm": {"ε1": -7.8, "ε2": 12}, "dip_in_reflectance": {"wavelength_nm": 460, "reflectance_percent": 42}, "interband_ε2": {"0.5 eV": 79, "0.75 eV": 63, "1 eV": 49, "1.25 eV": 41, "1.5 eV": 28, "2 eV": 11, "3 eV": 14, "5 eV": 7.6}, "plasmonic_quality_−ε1/ε2_at_633_nm": 0.65, "colour_CIELAB": {"L*": 78, "a*": 6, "b*": 8, "C*": 10}, "sunlight_absorbed_by_an_opaque_piece_percent": 38, "daylight_through_a_10_nm_film_percent": 38, "width_of_hyperbolic_range_eV": 0.0, "absorption_of_a_small_sphere_in_water_um2_per_um3": {"400 to 700 nm": 18, "700 to 1350 nm": 4.9}, "mean_interband_ε2_from_800_to_2500_nm": 50}, "structure": {"cell": {"a": 4.288, "c": 10.198}, "sites": [["Sr", "2a", 0, 0, 0], ["Rh", "2a", 0, 0, 0.3458], ["Ge", "2a", 0, 0, 0.5924], ["Si", "4b", 0, 0.5, 0.2454]], "relaxed_in": "r²SCAN", "starting_structure": "a calculated one from the Open Quantum Materials Database"}, "ground_state": {"method": "r²SCAN", "program": "dft", "energy_above_hull_meV_per_atom": 43, "magnetic_order": "none"}, "notes_on_the_results": {"notes": ["The free electrons' plasma energy is 4.15 eV (4.0 across c and 4.4 along c). The mean ε₁ first rises through zero at 2.40 eV, but with an ε₂ of 10 that is too damped to count as a plasmon. The lowest zero that is sharp, or has little loss, is the plasmon at 15.85 eV.", "Up to 8 eV, the mean ε₂ of the transitions between bands has local peaks of 77 at 0.6 eV and 15 at 2.9 eV. It is already over 1 at 0.3 eV, the lowest energy that is looked at, so no onset is given. A clear window, in which it stays under 1 just above the plasmon, is looked for only where the plasmon lies under 5 eV.", "At 633 nm, by axis, ε is −13 + 12i across c and 3.2 + 12i along c. Depending on the polarisation, it reflects 72% across c and 41% along c, a contrast of 31 points.", "Between 0.5 and 5 eV, a small sphere of it in water absorbs with its most prominent peak at 2.44 eV, where its cross-section for each volume is 23 μm² per μm³ and ε is −2.8 + 9.3i for the polarisation that absorbs most. By 5 eV that cross-section has risen further, to 62. The sphere's plasmon needs ε₁ near −3.5 and a small ε₂.", "From 1.63 eV to 2.63 eV, ε₁ is negative for one polarisation and positive for another, and that is the widest of several such stretches. But to count as hyperbolic it has to be larger in size than ε₂ in both, and no such range is 0.05 eV wide. Within that stretch it comes nearest at 2.31 eV, where ε is −5.0 + 9.4i across c and 5.8 + 11i along c."]}, "run_times": {"this_property": ["r²SCAN single point with independent-particle optics (5 atoms, 600 k-points, 63 bands, k·p interpolation between the k-points): 44 s on 4 vCPUs (AMD EPYC)."]}}